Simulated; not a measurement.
{"formula": "Ag3SbSe4", "space_group": "Pmn2_1", "property": "point defect", "of": {"defect": "Sb on Se's site", "site_is_one_of": [["Se", "2a", 0, 0.0964, 0.5783], ["Se", "2a", 0, 0.8192, 0.0285], ["Se", "4b", 0.2454, 0.6238, 0.5025]]}, "method": {"name": "HSE06 supercell at one k-point, with the atoms held where r²SCAN+rVV10 left them after a search in PBEsol, and corrected for its size", "program": "VASP 6.6.1, with our DFT code for the band gap and the permittivities, and pydefect 0.10.1 for the correction"}, "notes": ["Charges from +1 to −1 were calculated, in a supercell of 48 atoms whose images lie 10.2 Å apart. There, at one mean-value k-point, away from Γ, VASP relaxed eleven defect structures with PBEsol, and then, with r²SCAN+rVV10, the best at each charge that the defect held. A relaxation stops, often at its first step in the second functional, once it is predicted to gain under 4 meV more in the first or 8 meV in the second, and that gain is counted. One that runs out of steps may have up to 50 meV left. The size correction (after Kumagai and Oba) uses a static permittivity of 11.6 to 12.3 by axis, from our DFT code's perturbation theory with r²SCAN. That functional gives this crystal a direct gap of only 0.37 eV, so the permittivity is a rough one, from a coarse k-mesh that avoids the points of high symmetry.", "Only the nearest neighbours are listed, so longer bonds may be left out.", "The remaining notes are on the crystal's structure and ground state.", "r²SCAN+rVV10 puts Cu's and Ag's filled d levels too high, so such a compound's gap is typically 0.6 to 1.1 eV too narrow, and can close."], "caution": "Some of these results are doubtful; see the notes after them.", "values": {"host_band_gap_eV": 0.88, "stable_charges": [1, -1], "transition_levels": [{"charges": "+1/-1", "above_valence_band_eV": 0.29, "below_conduction_band_eV": 0.58}]}, "structure": {"cell": {"a": 8.137, "b": 7.531, "c": 6.805}, "sites": [["Ag", "2a", 0, 0.1641, 0], ["Ag", "4b", 0.203, 0.2804, 0.3669], ["Sb", "2a", 0, 0.8039, 0.3981], ["Se", "2a", 0, 0.0964, 0.5783], ["Se", "2a", 0, 0.8192, 0.0285], ["Se", "4b", 0.2454, 0.6238, 0.5025]], "relaxed_in": "r²SCAN+rVV10", "starting_structure": "a guess, made by putting other elements into another crystal's structure, and relaxing or resizing it with learned potentials"}, "ground_state": {"method": "r²SCAN+rVV10", "program": "our DFT code", "energy_above_hull_meV_per_atom": 46, "magnetic_order": "none"}, "notes_on_the_results": {"notes": ["VASP then ran HSE06 on two of the defect's structures and on the perfect cell, with the atoms held. Those are the states that were stable in r²SCAN or might become so, and the hybrid hasn't tested any other charge. The valence-band top is the perfect cell's highest level, moved by r²SCAN's step from its k-point to the true top, and the gap of 0.9 eV is HSE06's by our DFT code. These values leave out spin–orbit coupling, which hardly changes the ground state's gap.", "As the Fermi level rises through the gap, the defect's charge goes from +1 to −1. (+1/−1) lies 0.29 eV above the valence-band top and 0.58 eV below the conduction-band bottom. It takes more than one electron at once (negative U), and there the charge 0 lies 0.25 eV higher by a hydrogen-like estimate.", "Counting from the valence-band top, the study from r²SCAN+rVV10's energies, in the same gap, has (+1/−1) at 0.36 eV.", "At a charge of −1, it has 1 Se at 2.68 Å, 3 Ag at 2.69 to 2.87 Å and 1 Sb at 2.84 Å, where Se had 1 Sb at 2.52 Å and 3 Ag at 2.62 to 2.77 Å, and lies 0.5 Å off the site, and one Se atom has moved 1.0 Å towards the defect's site. At a charge of +1, it has 3 Ag at 2.74 to 2.89 Å, 2 Se at 3.00 to 3.04 Å and 1 Sb at 3.12 Å, where Se had 1 Sb at 2.52 Å and 3 Ag at 2.62 to 2.77 Å, and lies 1.0 Å off the site.", "At a charge of −1 at least one starting structure didn't settle, or rearranged the whole cell, and is left out. It didn't settle on every site, so a lower one may have been missed.", "The remaining notes are on the crystal's structure and ground state.", "The crystal's relaxation moved far from the starting structure.", "The ground state's band edges weren't searched for again with spin–orbit coupling, so its gap with that may be too wide."], "on_the_method": {"known_error": "This sort of defect wasn't checked systematically, but donors' levels deeper than 0.1 eV were 0.3 eV from measured ones on average, and anion vacancies' 0.5 eV."}}, "run_times": {"this_property": ["Our DFT code, r²SCAN single point, 2 runs (16 atoms): 21 s (24 k-points) and 41 s (96 k-points) on 4 vCPUs (AMD EPYC).", "Our DFT code, r²SCAN single point with band energies (16 atoms, 54 k-points, bands at 63 k-points): 28 s on 16 vCPUs (AMD EPYC).", "Our DFT code, r²SCAN single point with band energies, 2 runs (16 atoms, 54 k-points): 34 s (bands at 9 k-points) and 35 s (bands at 7 k-points) on 4 vCPUs (AMD EPYC).", "Our DFT code, HSE06 single point with band energies (16 atoms, 36 k-points, bands at 2 k-points): 5.0 min on 16 vCPUs (AMD EPYC).", "Our DFT code, HSE06 single point (16 atoms, 36 k-points): 5.2 min on 16 vCPUs (AMD EPYC).", "Our DFT code, r²SCAN single point with band energies (16 atoms, 54 k-points, bands at 4 k-points): 24 s on 4 vCPUs (AMD EPYC).", "Our DFT code, r²SCAN DFPT permittivity and Born charges with their ground state (16 atoms, 24 k-points): 6.6 min on 16 vCPUs (AMD EPYC).", "Our DFT code, r²SCAN DFPT Γ-point phonons with their ground state (16 atoms, 24 k-points): 52 min on 16 vCPUs (AMD EPYC).", "pydefect, finite-size charge corrections, 12 runs: 2 to 3 s each on 4 vCPUs, summing to 33 s.", "Its runs, timed or not, include those on the perfect crystal, and the semilocal search for the defect's structures."]}}